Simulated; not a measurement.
{"formula": "C9H9NO2", "space_group": "P-1", "property": "band gap", "method": {"name": "HSE06, without phonons or spin–orbit coupling, but for the values that name the coupling", "program": "dft", "known_error": "In our tests on crystals of molecules or rare-gas atoms, HSE06's gap was 2 to 4.6 eV narrower than our G₀W₀'s and 3.8 narrower than one measured band gap, though 0.3 above one edge of absorption."}, "notes": ["Coordinates of k are in the reciprocal axes of the conventional cell."], "values": {"band_gap_eV": 4.03, "gap_type": "direct", "valence_top_at": "zone-boundary point k = (0.5, −0.5, 0)", "conduction_bottom_at": "zone-boundary point k = (0.5, −0.5, 0)", "least_direct_gap_eV": 4.03, "band_gap_with_spin_orbit_eV": 4.03}, "structure": {"cell": {"a": 7.076, "b": 7.617, "c": 8.283, "alpha": 104.44, "beta": 115.01, "gamma": 101.88}, "sites": [["C", "2i", 0.0157, 0.0113, 0.2498], ["C", "2i", 0.1402, 0.3458, 0.7226], ["C", "2i", 0.1529, 0.3311, 0.8914], ["C", "2i", 0.2271, 0.5268, 0.7197], ["C", "2i", 0.2526, 0.5008, 0.054], ["C", "2i", 0.29, 0.5271, 0.2512], ["C", "2i", 0.3279, 0.6966, 0.8818], ["C", "2i", 0.3375, 0.6784, 0.0477], ["C", "2i", 0.4308, 0.8287, 0.2406], ["H", "2i", 0.0693, 0.1249, 0.2046], ["H", "2i", 0.0614, 0.2175, 0.5926], ["H", "2i", 0.1135, 0.9687, 0.7156], ["H", "2i", 0.1582, 0.0122, 0.3746], ["H", "2i", 0.1337, 0.4759, 0.2513], ["H", "2i", 0.2133, 0.5333, 0.5859], ["H", "2i", 0.3959, 0.4489, 0.3155], ["H", "2i", 0.3977, 0.8351, 0.878], ["H", "2i", 0.431, 0.8129, 0.4868], ["O", "2i", 0.0741, 0.1654, 0.9115], ["O", "2i", 0.4795, 0.9941, 0.7066], ["N", "2i", 0.401, 0.7356, 0.3524]], "relaxed_in": "r²SCAN+rVV10", "starting_structure": "a measured one from the Crystallography Open Database"}, "ground_state": {"method": "r²SCAN+rVV10", "program": "dft", "energy_above_hull_meV_per_atom": 183, "band_gap_eV": 3.27, "magnetic_order": "none"}, "notes_on_the_results": {"notes": ["Spin–orbit coupling doesn't change the gap in r²SCAN on this structure, and so is taken not to change HSE06's.", "The remaining notes are on the crystal's structure and ground state.", "Its volume ends 5% smaller than in the measured structure from which it began. The calculation leaves out thermal and zero-point expansion."]}, "run_times": {"this_property": ["HSE06 single point with band energies (42 atoms, 18 k-points, bands at 6 k-points): 29 s on 16 vCPUs (Intel Xeon).", "r²SCAN single point, 2 runs (42 atoms): 5 s (36 k-points) and 22 s (120 k-points) on 16 vCPUs.", "r²SCAN single point with band energies, 2 runs (42 atoms, 36 k-points): 8 s (bands at 7 k-points) and 19 s (bands at 124 k-points) on 16 vCPUs (Intel Xeon).", "r²SCAN+SOC single point with band energies (42 atoms, 36 k-points, with a search for the band edges over many further k-points): 33 s on 16 vCPUs (Intel Xeon).", "Together these used 31 vCPU-minutes.", "Of these, the runs added for a study of the band edges with spin–orbit coupling (methods run: r²SCAN, r²SCAN+SOC) used 23 vCPU-minutes.", "A calculation may also rest on runs that weren't added for it."]}}